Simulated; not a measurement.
{"formula": "GdCdSn2", "space_group": "P4/mmm", "property": "electric field gradients and quadrupole couplings", "method": {"name": "r²SCAN", "program": "dft", "known_error": "In our tests on 74 crystals, none a known magnet or with a U, 83 quadrupole couplings lay typically 10% from the measured ones, but small ones can be far off, and in four salts with nearly degenerate d orbitals Fe's Mössbauer splittings were mostly 1.6 to 3 times too large."}, "notes": ["The gradients are for atoms at rest. Vzz is the tensor's principal value of largest size. A coupling is the size of eQVzz/h, for the isotope's tabulated quadrupole moment Q (Stone, IAEA, INDC(NDS)-0833, 2021).", "Spin–orbit coupling is left out, which can move the gradients at and beside Gd and Sn. In our tests it moved some heavy elements' by next to nothing, and Bi's in Bi₂Se₃ by over half.", "The gradient at Gd is less sure than the known error says: in our tests on three metals, Gd's was 0.4 to 1.6 times the measured one.", "The gradients are those of the magnetic state, whose order, uneven filling of the orbitals or slight distortion can give a site a gradient or an asymmetry that the structure's symmetry forbids. Where it makes a site's atoms differ, the largest is given. An NQR line leaves out the hyperfine field of that order, which would split it.", "The remaining notes are on the crystal's structure and ground state.", "r²SCAN can choose the wrong magnetic order in a metal."], "caution": "Some of these results are doubtful; see the notes after them.", "structure": {"cell": {"a": 4.755, "c": 4.422}, "sites": [["Gd", "1a", 0, 0, 0], ["Cd", "1c", 0.5, 0.5, 0], ["Sn", "2e", 0, 0.5, 0.5]], "relaxed_in": "r²SCAN", "starting_structure": "a calculated one, made by putting other elements into a structure from the Materials Project or the Crystallography Open Database and relaxing it with the learned potential PET-OMat"}, "values": {"sites": {"Gd": {"Vzz_1e21_V_per_m2": -1.74, "asymmetry": 0.0, "Vzz_axis": "along c", "isotope": "155Gd", "quadrupole_coupling_size_MHz": 53.3, "highest_NQR_line_MHz": 26.6}, "Cd": {"Vzz_1e21_V_per_m2": 3.62, "asymmetry": 0.0}, "Sn": {"Vzz_1e21_V_per_m2": 19.2, "asymmetry": 0.43}}}, "ground_state": {"method": "r²SCAN", "program": "dft", "energy_above_hull_meV_per_atom": 0, "magnetic_order": "antiferromagnetic"}, "notes_on_the_results": {"notes": ["At Cd and Sn, a coarser mesh of k-points may change the gradient by up to a quarter, or by 0.04 × 10²¹ V/m² where it is small."]}, "run_times": {"this_property": ["r²SCAN single point with electric field gradients, 2 runs (8 atoms, spin-polarised): 20 s (900 k-points) and 43 s (1,944 k-points) on 16 vCPUs (Intel Xeon)."]}}